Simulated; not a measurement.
{"formula": "Ca3NiPd2Pt6", "space_group": "R-3m", "property": "relaxed structure and formation energy", "method": {"name": "r²SCAN", "program": "our DFT code", "known_error": "On magnetic metals in our tests, it missed measured formation enthalpies by 0.08 eV per atom and volumes by 2% on average. Its competing phases and elements may have used any of our builds. Put on one zero, their energies agreed within 0.13 meV per atom in nine of ten, but about one magnetic run in fifty ended in another state."}, "notes": ["A learned potential took the relaxation's first steps, and DFT finished it. No distortion of lower symmetry was looked for, except any that an order of spins or orbitals brings, so the crystal may be unstable against one.", "The values with spin–orbit coupling rest on a further run, with no atom moved and the spins started along c. All the others leave it out. In our tests on six compounds, our DFT code and VASP differed by 0.01 eV per atom on average in the coupling's effect on the formation energy.", "The hull is built from a list of measured and predicted phases of these elements, in the same method. Most of those were relaxed by a learned potential and then loosely by DFT, which in a few left the potential's cell as it was.", "In our tests the cohesive energies of 22 transition metals missed by 0.4 eV per atom on average, and a compound carries its elements' errors in proportion.", "The states at the Fermi level are averaged over about 0.1 eV.", "A label such as Ca1 counts that element's sites, in the structure's order.", "Our list of phases has no other structure of this formula, so none was compared.", "r²SCAN can give a metal moments that are too large, or that the real one lacks, and can choose the wrong order."], "values": {"formation_energy_eV_per_atom": -0.76, "energy_above_hull_meV_per_atom": 20, "cohesive_energy_eV_per_atom": 5.19, "band_gap_eV": 0.0, "states_at_fermi_level_per_eV_per_atom": 0.52, "unenhanced_sommerfeld_coefficient_mJ_per_K2_per_mol_of_atoms": 1.23, "density_g_per_cm3": 12.11, "volume_Å3_per_atom": 17.85, "magnetic_order": "antiferromagnetic", "kind_of_order_is_decided_in_this_method": true, "net_moment_μB_per_formula_unit": 0.0, "formation_energy_with_spin_orbit_eV_per_atom": -0.74, "band_gap_with_spin_orbit_eV": 0.0, "states_at_fermi_level_with_spin_orbit_per_eV_per_atom": 0.54, "dimensions_of_bonding": 3, "is_polar": false, "nearest_neighbours_Å": {"Ni–Pt": 2.56, "Pd–Pt": 2.72, "Ca–Pt": 3.02, "Ca–Pd": 3.09}, "neighbours": {"Ca1": "6 Pd at 3.09 Å, 12 Pt at 3.51 Å and 2 Ca at 3.65 Å", "Ca2": "9 Pt (6 at 3.02 and 3 at 3.11 Å), 3 Ni at 3.16 Å and 4 Ca (3 at 3.36 and 1 at 3.65 Å)", "Ni": "6 Pt at 2.56 Å and 6 Ca at 3.16 Å [icosahedron]", "Pd": "6 Pt (3 at 2.72 and 3 at 2.77 Å), 3 Ca at 3.09 Å and 3 Pd at 3.09 Å", "Pt": "1 Ni at 2.56 Å, 4 Pt (2 at 2.67 and 2 at 2.69 Å), 2 Pd at 2.72 and 2.77 Å and 5 Ca (2 at 3.02, 1 at 3.11 and 2 at 3.51 Å) [icosahedron]"}, "lowest_mixture_of_other_formulas": [{"formula": "Ca3Pd2Pt7", "space_group": "R-3m", "share_of_atoms": 0.556, "formation_energy_eV_per_atom": -0.821, "structure_is_from": "OQMD"}, {"formula": "CaPt2", "space_group": "Fd-3m", "share_of_atoms": 0.25, "formation_energy_eV_per_atom": -1.024, "structure_is_from": "the Materials Project"}, {"formula": "Ca3Pd8Pt", "space_group": "R-3m", "share_of_atoms": 0.111, "formation_energy_eV_per_atom": -0.614, "structure_is_from": "OQMD"}, {"formula": "Ni", "share_of_atoms": 0.083}], "energy_above_that_mixture_meV_per_atom": 20}, "structure": {"cell": {"a": 5.36, "c": 25.833}, "sites": [["Ca", "3a", 0, 0, 0], ["Ca", "6c", 0, 0, 0.1413], ["Ni", "3b", 0, 0, 0.5], ["Pd", "6c", 0, 0, 0.3323], ["Pt", "18h", 0.1663, 0.8337, 0.2456]], "relaxed_in": "r²SCAN", "before_relaxation": {"source": "a calculated one from the Open Quantum Materials Database", "space_group": "R-3m", "cell": {"a": 5.399, "c": 26.083}, "sites": [["Ca", "3a", 0, 0, 0], ["Ca", "6c", 0, 0, 0.1414], ["Ni", "3b", 0, 0, 0.5], ["Pd", "6c", 0, 0, 0.3323], ["Pt", "18h", 0.1662, 0.8338, 0.2455]]}}, "notes_on_the_results": {"notes": ["The formation energy is relative to fcc Ca, ferromagnetic fcc Ni, fcc Pd (ferromagnetic in r²SCAN, unlike the real metal; the moments lower that metal by about 10 meV per Pd atom) and fcc Pt."]}, "run_times": {"relaxation_and_ground_state": ["The learned potential PET-OMat, first guess at the structure, which DFT may not use (12 atoms): 9 s on 4 vCPUs (AMD EPYC).", "Our DFT code, r²SCAN single point, 5 runs (12 atoms): from 11 s (196 k-points, light settings) to 27 s (200 k-points, spin-polarised, light settings) on 4 vCPUs (AMD EPYC), summing to 89 s.", "Our DFT code, r²SCAN single point, 9 runs (spin-polarised): from 15 s (24 atoms, 98 k-points, light settings) to 72 s (24 atoms, 256 k-points) on 16 vCPUs (AMD EPYC), summing to 5.3 min.", "Our DFT code, r²SCAN relaxation, 5 runs (spin-polarised): from 16 s (12 atoms, 196 k-points, 5 steps) to 76 s (12 atoms, 512 k-points, 4 steps) on 16 vCPUs, summing to 3.7 min.", "Our DFT code, r²SCAN single point with band energies (24 atoms, 256 k-points, bands at 174 k-points, spin-polarised): 2.5 min on 16 vCPUs (AMD EPYC).", "Our DFT code, r²SCAN single point with density of states (24 atoms, 48 k-points, 384-point k-mesh for the density of states, spin-polarised): 81 s on 16 vCPUs (AMD EPYC).", "Our DFT code, r²SCAN+SOC single point with density of states (24 atoms, 48 k-points, 384-point k-mesh for the density of states): 4.7 min on 16 vCPUs (AMD EPYC).", "Together these used 4.8 vCPU-hours."]}}